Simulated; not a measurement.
{"formula": "Hf3Zr3TiN8", "space_group": "R-3m", "property": "optical response and colour of a metal", "method": {"name": "r²SCAN", "program": "dft", "known_error": "In our tests on 21 metals, its reflectance near 633 nm missed the measured one by 4 percentage points in the median, but by 19 to 28 in copper, TiN and AuAl₂, and in an earlier test by 38 in VN."}, "notes": ["The spectrum is that of independent particles, without local fields or spin–orbit coupling. The free electrons' damping isn't calculated, but taken as 0.1 eV. The transitions between bands are smeared by 0.1 eV, and their lifetimes, which would smooth peaks and dips, are left out.", "A reflectance is a flat surface's at normal incidence, and the colour is that of its mirror reflection in daylight. They and ε are means over polarisations. The film is free-standing and has that mean ε, and the sunlight is AM1.5G. The sphere is far smaller than the wavelength, and a value for a range is a mean over photon energy. The dip is the lowest clear local minimum from 390 to 750 nm, and its place is only rough.", "The lowest plasmon is taken as the first energy at which ε₁ rises through zero with an ε₂ under 2, or under 5 if that zero is sharp. The strongest peak of energy loss can lie far higher."], "values": {"unscreened_plasma_energy_of_free_electrons_eV": 5.39, "polarisation_of_plasmon_and_onset": "none, as they are those of the mean ε", "lowest_plasmon_eV": 2.25, "interband_onset_eV": null, "width_of_clear_window_above_plasmon_eV": 0.28, "reflectance_percent": {"450 nm": 25, "550 nm": 17, "633 nm": 71, "650 nm": 73}, "permittivity_at_633_nm": {"ε1": -4.0, "ε2": 1.9}, "dip_in_reflectance": {"wavelength_nm": 530, "reflectance_percent": 3}, "interband_ε2": {"0.5 eV": 29, "0.75 eV": 12, "1 eV": 7.4, "1.25 eV": 7.3, "1.5 eV": 5.5, "2 eV": 1.4, "3 eV": 6.7, "5 eV": 5.5}, "plasmonic_quality_−ε1/ε2_at_633_nm": 2.1, "colour_CIELAB": {"L*": 62, "a*": 52, "b*": 13, "C*": 53}, "sunlight_absorbed_by_an_opaque_piece_percent": 38, "daylight_through_a_10_nm_film_percent": 86, "width_of_hyperbolic_range_eV": 0.0, "absorption_of_a_small_sphere_in_water_um2_per_um3": {"400 to 700 nm": 32, "700 to 1350 nm": 7.7}, "mean_interband_ε2_from_800_to_2500_nm": 11}, "structure": {"cell": {"a": 6.339, "c": 15.615}, "sites": [["Hf", "9d", 0.5, 0, 0.5], ["Zr", "9e", 0.5, 0, 0], ["Ti", "3b", 0, 0, 0.5], ["N", "6c", 0, 0, 0.2474], ["N", "18h", 0.1581, 0.8419, 0.577]], "relaxed_in": "r²SCAN", "starting_structure": "a calculated one from the Alexandria database"}, "ground_state": {"method": "r²SCAN", "program": "dft", "energy_above_hull_meV_per_atom": 15, "magnetic_order": "none"}, "notes_on_the_results": {"notes": ["With the transitions between bands, the lowest plasmon lies at 2.25 eV, where the mean ε₁ rises through zero and ε₂, with the free electrons' part, is 1.0.", "Up to 8 eV, the mean ε₂ of the transitions between bands has a local peak of 6.8 at 3.1 eV. It is already over 1 at 0.3 eV, the lowest energy that is looked at, so no onset is given. But it falls under 1 higher up. Counting only energies below 5 eV, it stays there longest from 2.13 eV, and that stretch ends at 2.54 eV. It stays under 1 from the plasmon up to 2.54 eV, which is a clear window of 0.28 eV.", "Between 0.5 and 5 eV, a small sphere of it in water absorbs with its most prominent peak at 2.01 eV, where its cross-section for each volume is 124 μm² per μm³ and ε is −3.2 + 1.7i. The sphere's plasmon needs ε₁ near −3.5 and a small ε₂."]}, "run_times": {"this_property": ["r²SCAN single point with independent-particle optics (15 atoms, 7×7×7 k-mesh, 178 bands, k·p interpolation between the k-points): 2.0 min on 4 vCPUs (AMD EPYC)."]}}